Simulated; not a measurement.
{"formula": "CaAs2O6", "space_group": "P-31m", "property": "point defect", "of": {"defect": "C on O's site"}, "method": {"name": "r²SCAN supercell at one k-point, searched from several starting structures in PBEsol, relaxed in VASP, given its energies by single points in our DFT code, corrected for its size, and set against HSE06's band edges", "program": "VASP 6.6.1 for the supercells' structures, with our DFT code for their energies, our DFT code for the band edges and the permittivity, and pydefect 0.10.1 for the correction", "known_error": "Twenty-four acceptors' levels were 0.26 eV from measured ones on average, and mostly too deep; formation energies were 0.5 eV off for Schottky and Frenkel pairs, nearly all in halides, and a like calculation of neutral oxygen vacancies was 0.8 eV off. All those tests but the oxygen vacancies' had VASP's energies for the supercells, and not our DFT code's. The cells weren't relaxed again in our DFT code, which would usually change the energies only slightly. A capture's relaxation and emission peak are more sensitive to that."}, "notes": ["Charges from +4 to −2 were calculated, in a supercell of 72 atoms whose images lie 9.7 Å apart. There, at one mean-value k-point, away from Γ, VASP relaxed 22 defect structures with PBEsol, and then, with r²SCAN, the best at each charge that the defect held. A relaxation stops, often at its first step in the second functional, once it is predicted to gain under 4 meV more in the first or 8 meV in the second, and that gain is counted. One that runs out of steps may have up to 50 meV left. The size correction (after Kumagai and Oba) uses a static permittivity of 7.0 to 11.1 by axis.", "The remaining notes are on the crystal's structure and ground state.", "The gap in r²SCAN is typically 20 to 30% too narrow, by our tests."], "caution": "Some of these results are doubtful; see the notes after them.", "values": {"host_band_gap_eV": 5.71, "stable_charges": [4, 2, 1, 0, -1], "further_charges_may_be_stable": true, "transition_levels": [{"charges": "+4/+2", "above_valence_band_eV": 2.26, "below_conduction_band_eV": 3.45}, {"charges": "+2/+1", "above_valence_band_eV": 2.89, "below_conduction_band_eV": 2.82}, {"charges": "+1/0", "above_valence_band_eV": 2.99, "below_conduction_band_eV": 2.72}, {"charges": "0/-1", "above_valence_band_eV": 4.39, "below_conduction_band_eV": 1.32}], "formation_energy_with_fermi_level_at_valence_band_top_eV": {"+4": -4.39, "+3": null, "+2": 0.12, "+1": 3.01, "0": 6.0, "-1": 10.38}, "formation_energy_with_fermi_level_in_mid_gap_eV": 5.83, "growth_for_these_energies": {"favours_the_defect": "most", "chemical_potentials_from_elements_at_0_K_eV": {"C": -1.08, "O": -1.73}, "in_equilibrium_with": ["solid As₂O₃ from the Materials Project", "solid CaCO₃ from the Materials Project", "solid Ca₁₀(AsO₄)₆(CO₃) (structure by analogy)"]}, "unpaired_electrons": {"+4": 0, "+2": 0, "+1": 1, "0": 0, "-1": 1}}, "structure": {"cell": {"a": 4.841, "c": 5.098}, "sites": [["Ca", "1a", 0, 0, 0], ["As", "2d", "1/3", "2/3", 0.5], ["O", "6k", 0.3769, 0, 0.2981]], "relaxed_in": "r²SCAN", "starting_structure": "a calculated one from the Materials Project"}, "ground_state": {"method": "r²SCAN", "program": "our DFT code", "energy_above_hull_meV_per_atom": 0, "magnetic_order": "none"}, "notes_on_the_results": {"notes": ["Aligned by the mean electrostatic potential, HSE06's valence-band top lies 0.85 eV below r²SCAN's, and its conduction-band bottom 0.41 eV above r²SCAN's, whose gap is 4.45 eV with the supercell's settings. Unless it is said below, a deep level stays put while those edges move, so its depth changes by that edge's shift.", "The formation energies and levels are from single points in our DFT code with r²SCAN, at the same k-point, on the structures that VASP relaxed: the perfect cell's and the defect's at charges of +4, +3, +2, +1, 0, −1 and −2. The elements' energies are our DFT code's too, as the chemical potentials are. The structures, the spins, the orbitals that decide which states count and the relaxation that follows a capture are VASP's. So are r²SCAN's own gap and band edges above, and the energy by which the perfect crystal traps a carrier, which therefore compares only roughly with the energies here.", "The level (+4/+2) takes more than one electron at once, but a charge between may be stable, so a negative U isn't shown.", "At a charge of −2, it has 2 As at 1.83 Å and 1 Ca at 2.36 Å, where O had 2 As at 1.84 Å and 1 Ca at 2.37 Å. At a charge of −1, with one unpaired electron and 75% of the atoms' spin on one C, it has 2 As at 1.89 Å and 1 Ca at 2.40 Å, where O had 2 As at 1.84 Å and 1 Ca at 2.37 Å. At a charge of 0, it has 1 O at 1.21 Å and 2 As at 2.01 Å, where O had 2 As at 1.84 Å and 1 Ca at 2.37 Å (of which 1 Ca is now 4.79 Å away), and lies 2.4 Å off the site, and one O atom has moved 1.2 Å away from the defect's site. At a charge of +1, with one unpaired electron and 60% of the atoms' spin on one C and one O, it has 1 O at 1.23 Å and 2 As at 1.92 Å, where O had 2 As at 1.84 Å and 1 Ca at 2.37 Å (of which 1 Ca is now 4.58 Å away), and lies 2.2 Å off the site, and one O atom has moved 1.0 Å away from the defect's site. At a charge of +2, it has 1 O at 1.20 Å and 2 As at 1.92 Å, where O had 2 As at 1.84 Å and 1 Ca at 2.37 Å (of which 1 Ca is now 4.32 Å away), and lies 1.9 Å off the site, and one O atom has moved 0.8 Å away from the defect's site.", "Where this defect's charge is +4 or +3, an atom has left its site, or a carrier lies some way off, so the defect has no clear centre. The size correction's point charge is then put at whichever of several places, among the defect's parts, makes the correction largest. One point charge describes so extended a defect only roughly, so those energies and their levels are less sure.", "At a charge of −2, but for the move of the conduction-band bottom to HSE06's, electrons are bound hardly more deeply than in the perfect crystal, if at all, and may lie on the host. So that charge isn't counted. Whether a charge more negative than −1 is stable isn't known, since that turns on an energy that this method can't give.", "These numbers aren't settled, and are only for information. With the Fermi level at the valence-band top, the formation energy came out at 15.74 eV at a charge of −2. Counted from the valence-band top, the runs put the level (−1/−2) at 5.36 eV.", "O₂ is taken as no richer than at 1000 K and 1 bar, and all else is at 0 K. With the Fermi level near enough to the valence-band top its energy is below zero, so it would form until it had pushed the Fermi level back.", "The size correction reaches 2.5 eV, so the energy at a charge of +4 and +3 is less sure. The charge +1 is stable by only 0.05 eV, which is within this method's error, so it may not be stable at all. Its structure at a charge of +4 isn't described here, and may differ by bonds that are broken or made. No charge more positive than +4 was calculated, though it may reach one, so a level may be missing, and the formation energy too high. At a charge of 0 and +1 it has moved so far that it is really an interstitial beside a vacancy. Only the nearest neighbours are listed, so longer bonds may be left out. HSE06 often makes so wide a gap too narrow, by a few tenths of an eV or, in the widest, by over 2 eV, so levels may lie further from one edge or both than is given, and one just inside the true gap may be missed. The edges' error also passes into the formation energies of charged states, and of those with a shallow or localised carrier.", "At one or more charges, the potentials at the distant atoms, on which the correction for the supercell's size is aligned, disagree among themselves. So that correction is unusually uncertain there, and the values that it's likeliest to spoil aren't given.", "With two or more holes, this defect may have a lower structure than the search found, since the atoms around it can then bond or move in more ways than were tried. So the values that this is likeliest to change aren't given, and the others are for the structures that were found."]}, "run_times": {"this_property": ["Our DFT code, r²SCAN single point, 9 runs: from 6 s (9 atoms, 5×5×5 k-mesh) to 50 s (72 atoms, 1 k-point, spin-polarised, charged cell) on 4 vCPUs, summing to 4.3 min.", "Our DFT code, HSE06 single point with band energies (9 atoms, 4×4×4 k-mesh, bands at 4 k-points): 21 s on 16 vCPUs (AMD EPYC).", "Our DFT code, r²SCAN single point with band energies (9 atoms, 6×6×6 k-mesh, bands at 4 k-points): 7 s on 4 vCPUs (AMD EPYC).", "Our DFT code, r²SCAN DFPT Γ-point phonons, permittivity and Born charges with their ground state (9 atoms, 5×5×5 k-mesh, further k-points of its own for the field's response): 11 s on 16 vCPUs (AMD EPYC).", "pydefect, finite-size charge corrections, 28 runs: 2 to 5 s each on 4 vCPUs, summing to 76 s.", "Its runs, timed or not, include those on the perfect crystal, and any on an element, but not those behind its hull of competing phases."]}}